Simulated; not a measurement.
{"formula": "FeAsO4", "space_group": "P2_1/c", "property": "effective masses", "method": {"name": "r²SCAN+U without spin–orbit coupling or phonons, as the bare bands' conductivity masses, averaged over each edge's carriers at 300 K", "program": "The DFT code and BoltzTraP2 26.3.1"}, "notes": ["A carrier's mass is the harmonic mean over directions.", "The distance to the next band is the least at one k-point, among the states within 0.1 eV of the edge.", "The moments are held in their order, which a real crystal may have lost at 300 K. Another order, even of nearly the same energy, can halve or double a heavy mass.", "Values are capped at 50 mₑ. A heavier mass is only rough, and the interpolation's noise can make it far too light.", "These masses can depend strongly on the U, and with the same U two codes differed by a quarter in one of our tests. Real carriers in such a crystal may hop as small polarons, which are left out.", "Coordinates of k are in the reciprocal axes of the conventional cell.", "The remaining notes are on the crystal's structure and ground state.", "In our tests on oxides, the gap in r²SCAN with a U missed measured ones by 0.5 eV on average, and was about as often too wide as too narrow.", "r²SCAN+U can choose the wrong magnetic order, or give one to a crystal that really has none."], "caution": "Some of these results are doubtful; see the notes after them.", "values": {"electron_mass_mₑ": 38, "electron_masses_by_direction_mₑ": {"at 3° from a": 25, "along b": 33, "at 3° from the normal to the ab plane": "over 50"}, "electron_density_of_states_mass_mₑ": 27, "effective_density_of_conduction_states_at_300_K_per_cm3": 3.5e+21, "conduction_bottom_at": "near k = (0.5, 0.25, 0)", "distance_to_the_next_conduction_band_of_its_spin_eV": 0.0, "hole_mass_mₑ": 4.4, "hole_masses_by_direction_mₑ": {"at 7° from the normal to the bc plane": 3.0, "at 7° from c": 4.3, "along b": 9.7}, "hole_density_of_states_mass_mₑ": 5.2, "effective_density_of_valence_states_at_300_K_per_cm3": 3e+20, "valence_top_at": "zone-boundary point k = (0.5, 0, 0)", "distance_to_the_next_valence_band_of_its_spin_eV": 0.0}, "structure": {"cell": {"a": 5.04, "b": 8.133, "c": 7.991, "beta": 113.24}, "sites": [["Fe", "4e", 0.0895, 0.0398, 0.3252], ["As", "4e", 0.3491, 0.7022, 0.5744], ["O", "4e", 0.1339, 0.6256, 0.0242], ["O", "4e", 0.2353, 0.5781, 0.3923], ["O", "4e", 0.308, 0.2365, 0.3673], ["O", "4e", 0.3268, 0.6038, 0.7524]], "relaxed_in": "r²SCAN+U (U = 2.5 eV on Fe)", "starting_structure": "a measured one from the Crystallography Open Database"}, "ground_state": {"method": "r²SCAN+U", "program": "dft", "energy_above_hull_meV_per_atom": 0, "magnetic_order": "antiferromagnetic"}, "notes_on_the_results": {"notes": ["Electrons, whose edge lies at a point near k = (0.5, 0.25, 0): 25.1 mₑ at 3° from a, 32.9 along b and 120 at 3° from the normal to the ab plane, with a harmonic mean of 38.2. Their density-of-states mass, with all bands and valleys, is 26.9 mₑ. At the edge's own wavevector, the next band of its spin lies 0.01 eV higher. Among the states within 0.1 eV of the edge, that vertical distance falls to zero.", "The valence band comes within 0.02 eV of its top at a point near k = (0.5, 0.25, 0) too.", "The remaining notes are on the crystal's structure and ground state.", "A non-collinear magnetic order, of which none was calculated, is likely to be lower."], "on_the_method": {"known_error": "We have no test on magnets or on bands as narrow as its electrons' and holes', whose masses depend strongly on the functional and the U, and whose real carriers often hop as small polarons."}}, "run_times": {"this_property": ["r²SCAN+U single point with band energies, 6 runs (24 atoms, 144 k-points, spin-polarised): from 35 s (bands at 2 k-points) to 2.7 min (bands at 320 k-points) on 16 vCPUs (AMD EPYC), summing to 9.3 min.", "BoltzTraP2, band interpolation and Boltzmann transport (24 atoms, 28 bands, 340 irreducible k-points): 7 s on 4 vCPUs (AMD EPYC).", "Together these used 2.5 vCPU-hours."]}}